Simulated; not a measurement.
{"formula": "Ca4HoO(BO3)3", "space_group": "Cm", "property": "piezoelectric response", "method": {"name": "r²SCAN, from the Berry phases and stresses of strained cells, the Born charges and the vibrations at Γ, at 0 K", "program": "our DFT code", "known_error": "In our tests of r²SCAN on three crystals like wurtzite, d₃₃ was 2 to 20% from the measured one, and a soft crystal's coefficients, or those whose electrons' and atoms' parts largely cancel, can be much further off; none of those tests used our PAW files with 4f in the core."}, "notes": ["The coefficients are the independent ones of one domain, in Voigt's notation, with x along a and y in the plane of a and b. e is for a held strain, and d for a free crystal. Both change sign in the inverted crystal.", "The remaining notes are on the crystal's structure and ground state.", "Ho is calculated as trivalent, with its 4f electrons held in the core, so their moment and levels are left out. Its PAW file is pslibrary's, regenerated with an added f projector that was set by agreement with VASP.", "The gap in r²SCAN is usually too narrow, but the 4f levels that are left out, above all Pr's and Tb's, can really lie inside a wide gap, and make the real one narrower still."], "values": {"largest_longitudinal_e_C_per_m2": 0.84, "largest_longitudinal_d_pC_per_N": 6.8, "largest_shear_d_pC_per_N": 12.1, "size_of_hydrostatic_d_pC_per_N": 2.5, "largest_longitudinal_g_mV_m_per_N": 66.5, "largest_thickness_coupling_k2_percent": 3.8, "largest_shear_thickness_coupling_k2_percent": 6.6, "largest_clamped_film_e31f_C_per_m2": 0.76, "largest_harvesting_figure_GPa": 6.0, "e_C_per_m2": {"e11": 0.23, "e12": 0.48, "e13": -0.2, "e15": 0.22, "e24": 0.25, "e26": 0.6, "e31": 0.35, "e32": 0.54, "e33": -0.17, "e35": -0.12}, "d_pC_per_N": {"d11": 1.4, "d12": 3.3, "d13": -3.4, "d15": 4.8, "d24": 7.0, "d26": 9.9, "d31": 2.4, "d32": 3.4, "d33": -3.6, "d35": -2.6}, "elastic_constants_GPa": {"C11": 184, "C12": 72.1, "C13": 85.9, "C22": 188, "C23": 72.5, "C33": 171, "C44": 27.8, "C55": 47.4, "C66": 56.8, "C15": 6.3, "C25": 1.2, "C35": 4.4, "C46": 5.5}}, "structure": {"cell": {"a": 8.05, "b": 15.956, "c": 3.514, "beta": 101.18}, "sites": [["Ca", "4b", 0, 0.1119, 0], ["Ca", "4b", 0.1198, 0.317, 0.324], ["Ho", "2a", 0.3619, 0, 0.6757], ["B", "2a", 0.7306, 0, 0.3717], ["B", "4b", 0.3078, 0.1936, 0.7534], ["O", "2a", 0.1912, 0, 0.0971], ["O", "2a", 0.556, 0, 0.2751], ["O", "4b", 0.1487, 0.1731, 0.5569], ["O", "4b", 0.3172, 0.4253, 0.42], ["O", "4b", 0.331, 0.2679, 0.9529], ["O", "4b", 0.4432, 0.14, 0.7471]], "relaxed_in": "r²SCAN", "starting_structure": "a calculated one from the Open Quantum Materials Database"}, "ground_state": {"method": "r²SCAN", "program": "our DFT code", "energy_above_hull_meV_per_atom": 5, "magnetic_order_without_4f_moments": "none"}, "notes_on_the_results": {"notes": ["The longitudinal e is largest in size along (x, y, z) = (0.58, 0.77, 0.28), at +0.84 C/m². Of that, −0.22 comes from the electrons with the atoms held, and +1.06 from the atoms' shifts.", "A plate's most nearly longitudinal thickness vibration has a coupling k² of up to 3.8%, with the plate's normal along (x, y, z) = (0.57, 0.76, 0.30). Along it, the static permittivity with the cell held is 10.8, and the stiffness against stretching is 187 GPa. A shear thickness vibration's k² is up to 6.6%, with the normal along b. Its motion is along (x, y, z) = (0.98, 0.00, 0.21), with an e of 0.64 C/m² in size and a stiffness at zero field of 57.8 GPa. The static permittivity along that normal is 11.3.", "In a film that its substrate holds in the plane, the transverse coefficient e₃₁,f, which is the charge on its faces for a stretch in the plane, is up to 0.76 C/m² in size, with the film's normal along (x, y, z) = (0.42, 0.00, 0.91). With that normal, e₃₁,f is +0.76 C/m² for a stretch along (x, y, z) = (0.00, 1.00, 0.00), against +0.37 for one across that. Of the +0.76, −0.28 comes from the electrons with the atoms held, and +1.04 from the atoms' shifts. The harvesting figure e₃₁,f²/ε is up to 6.0 GPa, with the normal along (x, y, z) = (0.39, 0.00, 0.92), where the film's relative permittivity is 10.9.", "In size, the largest longitudinal d is 6.8 pC/N, along (x, y, z) = (0.55, 0.79, 0.29). The largest voltage coefficient g of a plate with electrodes on its faces, which is d over the free crystal's permittivity, both along its normal, is 66.5 mV m/N, along (x, y, z) = (0.59, 0.76, 0.26). The largest shear coefficient of any cut is 12.1 pC/N in size, with the field along b, and the shear in a plane that contains the field. The hydrostatic coefficient, which is the polarisation that an equal pressure on all sides gives, is 2.5 pC/N in size."]}, "run_times": {"this_property": ["Our DFT code, r²SCAN DFPT Γ-point phonons, permittivity and Born charges with their ground state (18 atoms, 48 k-points): 8.1 min on 16 vCPUs (AMD EPYC).", "Our DFT code, r²SCAN single point with Berry-phase polarisation, 9 runs (18 atoms, 63 k-points): 22 to 33 s each on 4 vCPUs (AMD EPYC), summing to 3.8 min.", "Together these used 2.4 vCPU-hours."]}}